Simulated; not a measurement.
{"material": "amorphous SiO₂/largely crystalline HfO₂ with an oxide layer of Tm, at 3.6×10¹⁴ cations/cm²", "family": "thinner and thicker dipole layers between amorphous silica and largely crystalline hafnia", "design": {"dopant": "Tm", "codopant": null, "share": 50, "cations": 4}, "added_cations_1e14_per_cm2": {"Tm": 3.63}, "method": "Learned potentials made this structure. NEP89 quenched the two films, and PET-MAD relaxed them, and then, with every mass set to 25 u, melted the middle of the stack at 5000 K, held it at 3200 K for 4.5 ps, cooled it to 1400 K in 9 ps and then to 100 K, and relaxed it. r²SCAN in our DFT code at 500 eV (PAW, Γ point, dipole correction) then relaxed it for up to 12 steps, towards 0.12 eV/Å. Atoms tagged 0 stayed where the potentials put them, and those tagged 2 moved as one body. The undoped stacks' and crystalline oxides' values were calculated beforehand in our DFT code, with the same PAW files. A threshold shift is the vacuum step of a blank, which is the same stack with a layer of HfO₂, less this stack's. The learned potential is poor for open 4f shells, so it melted Lu in place of Tm, and only the DFT relaxation tells the two apart. There Tm is trivalent, with its 4f electrons held in the core, so their levels are left out of the gap. The blank's layer has as many cations as this one. What HSE06 adds to the blank is taken from a blank with eight. No cell was tested for whether bonds still join the silica to the hafnia.", "check_against_measurements": {"summary": "At these doses this method failed its check, on La, Al and Y. With 4 cations their shifts from the blank were 0.165 V off (root mean square), where predicting no shift gives 0.166, and with 12 they were 0.37 V off, against 0.29. From the stack with no layer, which wasn't the check's zero, they were 0.05 and 0.20 V off. At both doses the three came out in the measured order, and differences between them were 0.04 and 0.31 V off, against 0.26 and 0.47 for predicting none. The measured values were interpolated or scaled from other doses. The other elements, and the gap, thickness and energy, are unchecked.", "properties": {}}, "limits": "There is no silicon channel, gate metal or fixed charge, and the layer was put at the interface by hand. The potentials have no explicit long-range electrostatics. PET-MAD's energies favour large dipoles more than r²SCAN's do, so it probably exaggerates differences between layers. The slab's free faces can set its gap. The melt's height is fixed by an assumed volume for each oxide, which the added thickness mostly repeats.", "caution": "Some of these results are doubtful; see the notes after them.", "zero_of_the_shifts": "The blank only adds HfO₂ to HfO₂, which should shift nothing, yet its vacuum step lies 0.21 ± 0.05 V from that of the stack with no layer, for an unknown cause. So the zero of these shifts is unsure by about that much, and those from the blank were mostly more negative than the measured ones. This layer's mean shift is negative from the blank and positive from the stack with no layer, so the calculation doesn't show which way it moves a threshold.", "cells": 128, "threshold_shift_V": {"mean": -0.012, "standard_error": 0.068}, "added_thickness_angstrom": {"mean": 1.276, "standard_error": 0.024}, "slab_gap_r2SCAN_plus_HSE06_opening_eV": {"mean": 5.005, "standard_error": 0.047}, "energy_per_cation_from_crystalline_oxide_eV": {"mean": 0.211, "standard_error": 0.061}, "single_cells_shifts_V": [-1.19, -0.29, 0.89, 1.26, 0.17, 0.22, -0.03, 1.24, 0.12, -0.43, 0.04, -0.1, 1.41, -0.11, 0.45, -0.93, 0.29, 0.48, 0.81, -0.79, -0.65, 1.24, -0.27, 0.59, -1.2, 0.24, 0.18, -1.38, 0.63, -1.48, 0.11, -1.46, 0.42, 0.79, -1.61, 0.74, -0.2, 1.0, -0.21, -0.6, -0.07, 0.72, -0.53, -0.73, 1.39, -0.2, -0.44, -1.78, -0.49, 0.93, 0.16, -0.75, 1.58, 0.97, 0.73, -0.42, -0.84, 0.38, -0.37, -0.42, 0.15, 0.94, -0.08, -0.67, 0.13, -1.52, 0.55, 0.32, 0.68, 0.27, 0.58, 0.04, 1.6, 0.51, -1.28, -0.52, 0.1, -0.98, -0.59, -0.88, 1.15, -0.55, -0.39, 0.04, 0.21, 0.3, -0.52, -0.75, 1.15, -0.71, 1.01, 0.92, 0.43, -0.06, -0.42, -1.33, -0.6, -0.8, 0.28, 0.49, 0.36, 0.2, 0.67, -0.89, -0.47, -0.41, 0.47, -0.24, 1.11, 0.21, -0.77, -0.94, 0.71, 0.08, -0.24, 0.03, -0.55, 0.53, 0.74, -0.31, 0.06, -0.63, -0.6, 1.82, -0.82, -0.78, 0.76, -1.06], "report": "Means over 128 cells, each ± its standard error. Learned potentials melted, quenched and relaxed them, and r²SCAN relaxed their middles further.\nThreshold shift from the blank: −0.01 ± 0.07 V. Single cells scatter by 0.77 V, with quartiles of −0.59, +0.04 and +0.54 V.\nThat is a dipole of −0.01 ± 0.05 D for each added cation, counted positive where the hafnia's side is positive.\nFrom the stack with no layer, the shift would be +0.20 ± 0.07 V. At this dose that zero came nearer the measurements, on the three elements that were compared. The two zeros give opposite signs here.\nFormal ionic charges on the same atoms, with no electronic screening, would give +0.40 ± 0.29 V from the blank.\nIn 4 of the cells, HSE06 at fixed atoms moves the shift by +0.00 ± 0.01 V. That isn't included.\nNo measured shift was compared for Tm.\nTm: effective coordination number 5.0, with Tm–O bonds of 2.20 Å. Of its oxygens, 51% also bind Si and 64% Hf. Its depths have a standard deviation of 1.7 Å.\nAgainst the stack with no layer, Si–O–Si bridges change by −2.2 ± 0.2 a cell, and oxygens on just one Si by +4.5 ± 0.4. Against the blank, whose HfO₂ itself opens about two bridges, they change by −0.7 ± 0.2 and +1.4 ± 0.4.\nThickness added to the stack with no layer: +1.28 ± 0.02 Å. The melt was held 1.30 Å taller, by an assumed 35.9 Å³ for each added cation with its oxygen, so this thickness mostly repeats an input.\nGap of the whole slab: 5.01 ± 0.05 eV, against 5.13 in the blank. It is r²SCAN's mean of 3.97 eV, plus the 1.03 eV that HSE06 adds in 4 of the cells.\nIn r²SCAN the highest filled state lies 95% on O, with 26% in the two unmelted outer layers. In r²SCAN the lowest empty state lies 54% on Hf, 43% on O, with 67% in the two unmelted outer layers. A state's shares are as our DFT code divides it among the atoms, and another division would give other shares.\nEnergy to take in a cation from Tm₂O₃ (space group 206, relaxed in r²SCAN in VASP): +0.21 ± 0.06 eV. It includes what the fast quench leaves in the glass.\nThe learned potential is poor for open 4f shells, so it melted Lu in place of Tm, and only the DFT relaxation tells the two apart. There Tm is trivalent, with its 4f electrons held in the core, so their levels are left out of the gap.\nThe blank's layer has as many cations as this one. What HSE06 adds to the blank is taken from a blank with eight. No cell was tested for whether bonds still join the silica to the hafnia.\nr²SCAN's root mean square force on the melted atoms was 0.19 eV/Å before it relaxed them. The largest force left in a cell has a median of 0.10 eV/Å, and is at most 2.06.", "notes_on_the_results": {"known_limit": "Where our DFT code holds a lanthanide's 4f shell in the core, it uses pslibrary's PAW files with an added f projector. That projector was set by agreement with VASP, so a repeat in VASP isn't wholly independent. "}, "run_times": ["melt and quench of 2 cells with the learned potential PET-MAD, 64 runs (154 atoms): 1,906 to 5,126 s each on 4 vCPUs (AMD EPYC, Intel Xeon).", "r²SCAN relaxation in our DFT code, 128 runs (154 atoms): 114 to 823 s each on 16 vCPUs (AMD EPYC, Intel Xeon).", "HSE06 single point in our DFT code, 4 runs (154 atoms): 477 to 564 s each on 16 vCPUs (AMD EPYC)."]}